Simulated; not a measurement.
{"series": "exchange with a surface group, as the face changes (reaction: SiH₂Cl₂(g) + H* → SiH₂Cl* + HCl(g); crystal: Ge; cover of the other sites: H; at a surface Ge atom)", "what_changes": "the face", "about": "These values are gathered from the members' own records, and the series may have further members that aren't given here. A pair of members is compared in the methods that have both. The methods disagree on it if two put it in opposite orders, each by more than any stated margin, and it's otherwise too close to tell if one is within that margin. Signs are counted likewise. A percentage is null where the mean size is within the margin. Agreement between methods doesn't show that they're right.", "quantities": [{"quantity": "the barrier from the lowest earlier minimum on the surface to the saddle, in eV", "methods_and_checks": ["Plane-wave PAW DFT on slabs in the DFT code, with no zero-point terms. A learned potential proposed the structures, r²SCAN+rVV10 converged them, and any other method is a single point on those. This sort of step hasn't been checked against measurements. Where 17 of our saddles' energies from the gas were set against experiments, mostly for small molecules on silicon and metals, r²SCAN+rVV10 was off by 0.38 eV on average (70% of their mean size), and too low in 16. On the same structures the error was 0.30 eV (55%) in rev-vdW-DF2, 0.28 eV (51%) in RPBE. RPBE has no dispersion term, so can put a state that dispersion binds, as it does a large adsorbed molecule, far too high. The methods' agreement is therefore also counted without it. A value “on a cluster” is a hybrid's on the slab, corrected to the named method on a cluster that is cut from it, and so isn't independent of that hybrid's."], "members": [{"member": "(001)-2×1", "r²SCAN+rVV10": 1.67, "CCSD(T) on a cluster": 1.97, "HSE06-D3(BJ)": 1.69, "rev-vdW-DF2": 1.53, "RPBE": 1.83, "ωB97M-V": 1.94}, {"member": "(110)", "r²SCAN+rVV10": 2.13, "CCSD(T) on a cluster": 2.48, "HSE06-D3(BJ)": 2.12, "rev-vdW-DF2": 2.0, "RPBE": 2.36, "ωB97M-V": 2.48}, {"member": "(111)", "r²SCAN+rVV10": 1.91, "CCSD(T) on a cluster": 2.22, "HSE06-D3(BJ)": 1.89, "rev-vdW-DF2": 1.79, "RPBE": 2.15, "ωB97M-V": 2.2}], "agreement": {"margin": 0.03, "all methods but CCSD(T) on a cluster and RPBE": {"on_each_member's_sign": {"agree": 3, "disagree": 0}, "on_each_pair's_order": {"agree": 3, "disagree": 0}}, "all methods": {"on_each_member's_sign": {"agree": 3, "disagree": 0}, "on_each_pair's_order": {"agree": 3, "disagree": 0}}, "HSE06-D3(BJ) against r²SCAN+rVV10": {"on_each_member's_sign": {"agree": 3, "disagree": 0}, "on_each_pair's_order": {"agree": 3, "disagree": 0}, "mean_difference": -0.00333, "mean_absolute_difference_as_percent_of_the_mean_size": 0.9, "mean_absolute_difference_in_changes_between_members_as_percent_of_their_mean_size": 8.7}, "rev-vdW-DF2 against r²SCAN+rVV10": {"on_each_member's_sign": {"agree": 3, "disagree": 0}, "on_each_pair's_order": {"agree": 3, "disagree": 0}, "mean_difference": -0.13, "mean_absolute_difference_as_percent_of_the_mean_size": 6.8, "mean_absolute_difference_in_changes_between_members_as_percent_of_their_mean_size": 4.3}, "ωB97M-V against r²SCAN+rVV10": {"on_each_member's_sign": {"agree": 3, "disagree": 0}, "on_each_pair's_order": {"agree": 3, "disagree": 0}, "mean_difference": 0.303, "mean_absolute_difference_as_percent_of_the_mean_size": 15.9, "mean_absolute_difference_in_changes_between_members_as_percent_of_their_mean_size": 17.4}, "CCSD(T) on a cluster against r²SCAN+rVV10": {"on_each_member's_sign": {"agree": 3, "disagree": 0}, "on_each_pair's_order": {"agree": 3, "disagree": 0}, "mean_difference": 0.32, "mean_absolute_difference_as_percent_of_the_mean_size": 16.8, "mean_absolute_difference_in_changes_between_members_as_percent_of_their_mean_size": 10.9}, "RPBE against r²SCAN+rVV10": {"on_each_member's_sign": {"agree": 3, "disagree": 0}, "on_each_pair's_order": {"agree": 3, "disagree": 0}, "mean_difference": 0.21, "mean_absolute_difference_as_percent_of_the_mean_size": 11.0, "mean_absolute_difference_in_changes_between_members_as_percent_of_their_mean_size": 17.4}}}, {"quantity": "the largest rise on the whole way from the reactants to the products, any desorption included, in eV", "methods_and_checks": ["Plane-wave PAW DFT on slabs in the DFT code, with no zero-point terms. A learned potential proposed the structures, r²SCAN+rVV10 converged them, and any other method is a single point on those. This sort of step hasn't been checked against measurements. Where 17 of our saddles' energies from the gas were set against experiments, mostly for small molecules on silicon and metals, r²SCAN+rVV10 was off by 0.38 eV on average (70% of their mean size), and too low in 16. On the same structures the error was 0.30 eV (55%) in rev-vdW-DF2, 0.28 eV (51%) in RPBE. RPBE has no dispersion term, so can put a state that dispersion binds, as it does a large adsorbed molecule, far too high. The methods' agreement is therefore also counted without it. A value “on a cluster” is a hybrid's on the slab, corrected to the named method on a cluster that is cut from it, and so isn't independent of that hybrid's."], "members": [{"member": "(001)-2×1", "r²SCAN+rVV10": 1.67, "CCSD(T) on a cluster": 1.97, "HSE06-D3(BJ)": 1.69, "rev-vdW-DF2": 1.53, "RPBE": 2.1, "ωB97M-V": 1.94}, {"member": "(110)", "r²SCAN+rVV10": 2.13, "CCSD(T) on a cluster": 2.48, "HSE06-D3(BJ)": 2.12, "rev-vdW-DF2": 2.0, "RPBE": 2.5, "ωB97M-V": 2.48}, {"member": "(111)", "r²SCAN+rVV10": 1.91, "CCSD(T) on a cluster": 2.22, "HSE06-D3(BJ)": 1.89, "rev-vdW-DF2": 1.79, "RPBE": 2.34, "ωB97M-V": 2.2}], "agreement": {"margin": 0.03, "all methods but CCSD(T) on a cluster and RPBE": {"on_each_member's_sign": {"agree": 3, "disagree": 0}, "on_each_pair's_order": {"agree": 3, "disagree": 0}}, "all methods": {"on_each_member's_sign": {"agree": 3, "disagree": 0}, "on_each_pair's_order": {"agree": 3, "disagree": 0}}, "HSE06-D3(BJ) against r²SCAN+rVV10": {"on_each_member's_sign": {"agree": 3, "disagree": 0}, "on_each_pair's_order": {"agree": 3, "disagree": 0}, "mean_difference": -0.00333, "mean_absolute_difference_as_percent_of_the_mean_size": 0.9, "mean_absolute_difference_in_changes_between_members_as_percent_of_their_mean_size": 8.7}, "rev-vdW-DF2 against r²SCAN+rVV10": {"on_each_member's_sign": {"agree": 3, "disagree": 0}, "on_each_pair's_order": {"agree": 3, "disagree": 0}, "mean_difference": -0.13, "mean_absolute_difference_as_percent_of_the_mean_size": 6.8, "mean_absolute_difference_in_changes_between_members_as_percent_of_their_mean_size": 4.3}, "ωB97M-V against r²SCAN+rVV10": {"on_each_member's_sign": {"agree": 3, "disagree": 0}, "on_each_pair's_order": {"agree": 3, "disagree": 0}, "mean_difference": 0.303, "mean_absolute_difference_as_percent_of_the_mean_size": 15.9, "mean_absolute_difference_in_changes_between_members_as_percent_of_their_mean_size": 17.4}, "CCSD(T) on a cluster against r²SCAN+rVV10": {"on_each_member's_sign": {"agree": 3, "disagree": 0}, "on_each_pair's_order": {"agree": 3, "disagree": 0}, "mean_difference": 0.32, "mean_absolute_difference_as_percent_of_the_mean_size": 16.8, "mean_absolute_difference_in_changes_between_members_as_percent_of_their_mean_size": 10.9}, "RPBE against r²SCAN+rVV10": {"on_each_member's_sign": {"agree": 3, "disagree": 0}, "on_each_pair's_order": {"agree": 3, "disagree": 0}, "mean_difference": 0.41, "mean_absolute_difference_as_percent_of_the_mean_size": 21.5, "mean_absolute_difference_in_changes_between_members_as_percent_of_their_mean_size": 13.0}}}, {"quantity": "the saddle's energy from the gas, in eV", "methods_and_checks": ["Plane-wave PAW DFT on slabs in the DFT code, with no zero-point terms. A learned potential proposed the structures, r²SCAN+rVV10 converged them, and any other method is a single point on those. This sort of step hasn't been checked against measurements. Where 17 of our saddles' energies from the gas were set against experiments, mostly for small molecules on silicon and metals, r²SCAN+rVV10 was off by 0.38 eV on average (70% of their mean size), and too low in 16. On the same structures the error was 0.30 eV (55%) in rev-vdW-DF2, 0.28 eV (51%) in RPBE. RPBE has no dispersion term, so can put a state that dispersion binds, as it does a large adsorbed molecule, far too high. The methods' agreement is therefore also counted without it. A value “on a cluster” is a hybrid's on the slab, corrected to the named method on a cluster that is cut from it, and so isn't independent of that hybrid's."], "members": [{"member": "(001)-2×1", "r²SCAN+rVV10": 1.38, "CCSD(T) on a cluster": 1.61, "HSE06-D3(BJ)": 1.25, "rev-vdW-DF2": 1.27, "RPBE": 2.1, "ωB97M-V": 1.57}, {"member": "(110)", "r²SCAN+rVV10": 1.87, "CCSD(T) on a cluster": 2.18, "HSE06-D3(BJ)": 1.75, "rev-vdW-DF2": 1.74, "RPBE": 2.5, "ωB97M-V": 2.16}, {"member": "(111)", "r²SCAN+rVV10": 1.7, "CCSD(T) on a cluster": 1.94, "HSE06-D3(BJ)": 1.55, "rev-vdW-DF2": 1.59, "RPBE": 2.34, "ωB97M-V": 1.92}], "agreement": {"margin": 0.03, "all methods but CCSD(T) on a cluster and RPBE": {"on_each_member's_sign": {"agree": 3, "disagree": 0}, "on_each_pair's_order": {"agree": 3, "disagree": 0}}, "all methods": {"on_each_member's_sign": {"agree": 3, "disagree": 0}, "on_each_pair's_order": {"agree": 3, "disagree": 0}}, "HSE06-D3(BJ) against r²SCAN+rVV10": {"on_each_member's_sign": {"agree": 3, "disagree": 0}, "on_each_pair's_order": {"agree": 3, "disagree": 0}, "mean_difference": -0.133, "mean_absolute_difference_as_percent_of_the_mean_size": 8.1, "mean_absolute_difference_in_changes_between_members_as_percent_of_their_mean_size": 6.1}, "rev-vdW-DF2 against r²SCAN+rVV10": {"on_each_member's_sign": {"agree": 3, "disagree": 0}, "on_each_pair's_order": {"agree": 3, "disagree": 0}, "mean_difference": -0.117, "mean_absolute_difference_as_percent_of_the_mean_size": 7.1, "mean_absolute_difference_in_changes_between_members_as_percent_of_their_mean_size": 4.1}, "ωB97M-V against r²SCAN+rVV10": {"on_each_member's_sign": {"agree": 3, "disagree": 0}, "on_each_pair's_order": {"agree": 3, "disagree": 0}, "mean_difference": 0.233, "mean_absolute_difference_as_percent_of_the_mean_size": 14.1, "mean_absolute_difference_in_changes_between_members_as_percent_of_their_mean_size": 20.4}, "CCSD(T) on a cluster against r²SCAN+rVV10": {"on_each_member's_sign": {"agree": 3, "disagree": 0}, "on_each_pair's_order": {"agree": 3, "disagree": 0}, "mean_difference": 0.26, "mean_absolute_difference_as_percent_of_the_mean_size": 15.8, "mean_absolute_difference_in_changes_between_members_as_percent_of_their_mean_size": 16.3}, "RPBE against r²SCAN+rVV10": {"on_each_member's_sign": {"agree": 3, "disagree": 0}, "on_each_pair's_order": {"agree": 3, "disagree": 0}, "mean_difference": 0.663, "mean_absolute_difference_as_percent_of_the_mean_size": 40.2, "mean_absolute_difference_in_changes_between_members_as_percent_of_their_mean_size": 18.4}}}, {"quantity": "the adsorption energy, in eV", "methods_and_checks": ["Plane-wave PAW DFT on slabs in the DFT code, with no zero-point terms. A learned potential proposed the structures, r²SCAN+rVV10 converged them, and any other method is a single point on those. This sort of step hasn't been checked against measurements. Where 17 of our saddles' energies from the gas were set against experiments, mostly for small molecules on silicon and metals, r²SCAN+rVV10 was off by 0.38 eV on average (70% of their mean size), and too low in 16. On the same structures the error was 0.30 eV (55%) in rev-vdW-DF2, 0.28 eV (51%) in RPBE. RPBE has no dispersion term, so can put a state that dispersion binds, as it does a large adsorbed molecule, far too high. The methods' agreement is therefore also counted without it. A value “on a cluster” is a hybrid's on the slab, corrected to the named method on a cluster that is cut from it, and so isn't independent of that hybrid's."], "members": [{"member": "(001)-2×1", "r²SCAN+rVV10": -0.29, "CCSD(T) on a cluster": -0.36, "HSE06-D3(BJ)": -0.44, "rev-vdW-DF2": -0.25, "RPBE": 0.27, "ωB97M-V": -0.37}, {"member": "(110)", "r²SCAN+rVV10": -0.26, "CCSD(T) on a cluster": -0.3, "HSE06-D3(BJ)": -0.37, "rev-vdW-DF2": -0.25, "RPBE": 0.15, "ωB97M-V": -0.31}, {"member": "(111)", "r²SCAN+rVV10": -0.21, "CCSD(T) on a cluster": -0.27, "HSE06-D3(BJ)": -0.34, "rev-vdW-DF2": -0.2, "RPBE": 0.2, "ωB97M-V": -0.28}], "agreement": {"margin": 0.03, "all methods but CCSD(T) on a cluster and RPBE": {"on_each_member's_sign": {"agree": 3, "disagree": 0}, "on_each_pair's_order": {"agree": 1, "disagree": 0, "too_close_to_tell": 2}}, "all methods": {"on_each_member's_sign": {"agree": 0, "disagree": 3}, "on_each_pair's_order": {"agree": 0, "disagree": 2, "too_close_to_tell": 1}}, "HSE06-D3(BJ) against r²SCAN+rVV10": {"on_each_member's_sign": {"agree": 3, "disagree": 0}, "on_each_pair's_order": {"agree": 1, "disagree": 0, "too_close_to_tell": 2}, "mean_difference": -0.13, "mean_absolute_difference_as_percent_of_the_mean_size": 51.3, "mean_absolute_difference_in_changes_between_members_as_percent_of_their_mean_size": 50.0}, "rev-vdW-DF2 against r²SCAN+rVV10": {"on_each_member's_sign": {"agree": 3, "disagree": 0}, "on_each_pair's_order": {"agree": 2, "disagree": 0, "too_close_to_tell": 1}, "mean_difference": 0.02, "mean_absolute_difference_as_percent_of_the_mean_size": 7.9, "mean_absolute_difference_in_changes_between_members_as_percent_of_their_mean_size": 37.5}, "ωB97M-V against r²SCAN+rVV10": {"on_each_member's_sign": {"agree": 3, "disagree": 0}, "on_each_pair's_order": {"agree": 1, "disagree": 0, "too_close_to_tell": 2}, "mean_difference": -0.0667, "mean_absolute_difference_as_percent_of_the_mean_size": 26.3, "mean_absolute_difference_in_changes_between_members_as_percent_of_their_mean_size": 37.5}, "CCSD(T) on a cluster against r²SCAN+rVV10": {"on_each_member's_sign": {"agree": 3, "disagree": 0}, "on_each_pair's_order": {"agree": 1, "disagree": 0, "too_close_to_tell": 2}, "mean_difference": -0.0567, "mean_absolute_difference_as_percent_of_the_mean_size": 22.4, "mean_absolute_difference_in_changes_between_members_as_percent_of_their_mean_size": 37.5}, "RPBE against r²SCAN+rVV10": {"on_each_member's_sign": {"agree": 0, "disagree": 3}, "on_each_pair's_order": {"agree": 1, "disagree": 1, "too_close_to_tell": 1}, "mean_difference": 0.46, "mean_absolute_difference_as_percent_of_the_mean_size": 181.6, "mean_absolute_difference_in_changes_between_members_as_percent_of_their_mean_size": 187.5}}}, {"quantity": "the reaction energy, in eV", "methods_and_checks": ["Plane-wave PAW DFT on slabs in the DFT code, with no zero-point terms. A learned potential proposed the structures, r²SCAN+rVV10 converged them, and any other method is a single point on those. This sort of step hasn't been checked against measurements. Where 17 of our saddles' energies from the gas were set against experiments, mostly for small molecules on silicon and metals, r²SCAN+rVV10 was off by 0.38 eV on average (70% of their mean size), and too low in 16. On the same structures the error was 0.30 eV (55%) in rev-vdW-DF2, 0.28 eV (51%) in RPBE. RPBE has no dispersion term, so can put a state that dispersion binds, as it does a large adsorbed molecule, far too high. The methods' agreement is therefore also counted without it. A value “on a cluster” is a hybrid's on the slab, corrected to the named method on a cluster that is cut from it, and so isn't independent of that hybrid's."], "members": [{"member": "(001)-2×1", "r²SCAN+rVV10": 0.52, "CCSD(T) on a cluster": 0.45, "HSE06-D3(BJ)": 0.31, "rev-vdW-DF2": 0.45, "RPBE": 0.66, "ωB97M-V": 0.51}, {"member": "(110)", "r²SCAN+rVV10": 0.58, "CCSD(T) on a cluster": 0.5, "HSE06-D3(BJ)": 0.36, "rev-vdW-DF2": 0.52, "RPBE": 0.85, "ωB97M-V": 0.55}, {"member": "(111)", "r²SCAN+rVV10": 0.53, "CCSD(T) on a cluster": 0.44, "HSE06-D3(BJ)": 0.3, "rev-vdW-DF2": 0.45, "RPBE": 0.74, "ωB97M-V": 0.5}], "agreement": {"margin": 0.03, "all methods but CCSD(T) on a cluster and RPBE": {"on_each_member's_sign": {"agree": 3, "disagree": 0}, "on_each_pair's_order": {"agree": 2, "disagree": 0, "too_close_to_tell": 1}}, "all methods": {"on_each_member's_sign": {"agree": 3, "disagree": 0}, "on_each_pair's_order": {"agree": 2, "disagree": 0, "too_close_to_tell": 1}}, "HSE06-D3(BJ) against r²SCAN+rVV10": {"on_each_member's_sign": {"agree": 3, "disagree": 0}, "on_each_pair's_order": {"agree": 2, "disagree": 0, "too_close_to_tell": 1}, "mean_difference": -0.22, "mean_absolute_difference_as_percent_of_the_mean_size": 40.5, "mean_absolute_difference_in_changes_between_members_as_percent_of_their_mean_size": 33.3}, "rev-vdW-DF2 against r²SCAN+rVV10": {"on_each_member's_sign": {"agree": 3, "disagree": 0}, "on_each_pair's_order": {"agree": 2, "disagree": 0, "too_close_to_tell": 1}, "mean_difference": -0.07, "mean_absolute_difference_as_percent_of_the_mean_size": 12.9, "mean_absolute_difference_in_changes_between_members_as_percent_of_their_mean_size": 33.3}, "ωB97M-V against r²SCAN+rVV10": {"on_each_member's_sign": {"agree": 3, "disagree": 0}, "on_each_pair's_order": {"agree": 2, "disagree": 0, "too_close_to_tell": 1}, "mean_difference": -0.0233, "mean_absolute_difference_as_percent_of_the_mean_size": 4.3, "mean_absolute_difference_in_changes_between_members_as_percent_of_their_mean_size": 33.3}, "CCSD(T) on a cluster against r²SCAN+rVV10": {"on_each_member's_sign": {"agree": 3, "disagree": 0}, "on_each_pair's_order": {"agree": 2, "disagree": 0, "too_close_to_tell": 1}, "mean_difference": -0.08, "mean_absolute_difference_as_percent_of_the_mean_size": 14.7, "mean_absolute_difference_in_changes_between_members_as_percent_of_their_mean_size": 33.3}, "RPBE against r²SCAN+rVV10": {"on_each_member's_sign": {"agree": 3, "disagree": 0}, "on_each_pair's_order": {"agree": 2, "disagree": 0, "too_close_to_tell": 1}, "mean_difference": 0.207, "mean_absolute_difference_as_percent_of_the_mean_size": 38.0, "mean_absolute_difference_in_changes_between_members_as_percent_of_their_mean_size": 216.7}}}]}